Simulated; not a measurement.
{"formula": "Sr4SbAsO", "space_group": "I4mm", "property": "point defect", "of": {"defect": "La on Sr's site", "site": ["Sr", "4b", 0, 0.5, 0.1608]}, "method": {"name": "HSE06 supercell at one k-point, with the atoms held where r²SCAN+rVV10 left them after a search in PBEsol, and corrected for its size", "program": "VASP 6.6.1, with our DFT code for the band gap and the permittivities, and pydefect 0.10.1 for the correction"}, "notes": ["Where La has a partly filled d or f shell, its levels are less sure, since its structures and spins come from semilocal functionals, and a hybrid too can misplace such a shell.", "Only the nearest neighbours are listed, so longer bonds may be left out.", "A shallow level's depth isn't the hybrid's own, since the model takes its mass and permittivity from the study in r²SCAN.", "The remaining notes are on the crystal's structure and ground state.", "The gap in r²SCAN+rVV10 is typically 20 to 30% too narrow, by our tests.", "With spin–orbit coupling a gap in r²SCAN+rVV10 is usually too narrow, so it needn't be nearer the real one than the gap without."], "caution": "Some of these results are doubtful; see the notes after them.", "structure": {"cell": {"a": 4.871, "c": 17.063}, "sites": [["Sr", "2a", 0, 0, 0], ["Sr", "2a", 0, 0, 0.3498], ["Sr", "4b", 0, 0.5, 0.1608], ["Sb", "2a", 0, 0, 0.8039], ["As", "2a", 0, 0, 0.5317], ["O", "2a", 0, 0, 0.1465]], "relaxed_in": "r²SCAN+rVV10", "starting_structure": "a calculated one, made by putting other elements into a structure from the Materials Project or the Crystallography Open Database and relaxing it with the learned potential PET-OMat"}, "values": {"host_band_gap_eV": 1.74, "stable_charges": [1, 0], "transition_levels": [{"charges": "+1/0", "above_valence_band_eV": 1.73, "below_conduction_band_eV": 0.01, "kind": "shallow donor"}]}, "ground_state": {"method": "r²SCAN+rVV10", "program": "our DFT code", "energy_above_hull_meV_per_atom": 0, "magnetic_order": "none"}, "notes_on_the_results": {"notes": ["Charges from +1 to −1 were calculated, in a supercell of 56 atoms whose images lie 9.7 Å apart. There, at one mean-value k-point, away from Γ, VASP relaxed eleven defect structures with PBEsol, and then, with r²SCAN+rVV10, the best at each charge that the defect held. A relaxation stops, often at its first step in the second functional, once it is predicted to gain under 4 meV more in the first or 8 meV in the second, and that gain is counted. One that runs out of steps may have up to 50 meV left. The size correction (after Kumagai and Oba) uses a static permittivity of 14 to 21 by axis. Of three sites it is on the one that is lowest at a charge of +1, by 0.20 and 0.51 eV in PBEsol. Its other charges were started only there, and on another site its levels may differ.", "VASP then ran HSE06 on two of the defect's structures and on the perfect cell, with the atoms held. Those are the states that were stable in r²SCAN or might become so, with any other spin that lay lowest in PBEsol but that neither of the two could hold, and the hybrid hasn't tested any other charge. The valence-band top is the perfect cell's highest level, moved by r²SCAN's step from its k-point to the true top, and the gap of 1.7 eV is HSE06's by our DFT code. These values leave out spin–orbit coupling, which narrows the ground state's gap by 0.13 eV.", "As the Fermi level rises through the gap, the defect's charge goes from +1 to 0. (+1/0) is shallow: no deeper state of its electron was found, and a hydrogen-like model with a calculated band mass of 0.28 free-electron masses binds it by roughly 0.011 eV. No negative state was found to be stable in the gap.", "Counting from the valence-band top, the study from r²SCAN+rVV10's energies, in the same gap, has (+1/0) shallow, about 0.011 eV from the conduction-band bottom by a hydrogen-like model.", "At a charge of +1, it has 2 O at 2.35 Å, 2 As at 3.17 Å and 2 Sb at 3.45 Å, where Sr had 2 O at 2.45 Å, 2 As at 3.28 Å and 2 Sb at 3.45 Å."], "on_the_method": {"known_error": "Twenty donors' levels were 0.13 eV from measured ones on average, but the eight deeper than 0.1 eV were 0.3 off and the worst 1.2."}}, "run_times": {"this_property": ["Our DFT code, r²SCAN single point, 2 runs (7 atoms): 9 s (75 k-points) and 14 s (243 k-points) on 4 vCPUs (AMD EPYC).", "Our DFT code, r²SCAN single point with band energies, 6 runs (7 atoms, 75 k-points): from 7 s (bands at 6 k-points) to 19 s (bands at 50 k-points) on 4 vCPUs (AMD EPYC), summing to 62 s.", "Our DFT code, HSE06 single point (7 atoms, 72 k-points): 33 s on 16 vCPUs (AMD EPYC).", "Our DFT code, r²SCAN single point with band energies (7 atoms, 147 k-points, bands at 4 k-points): 13 s on 4 vCPUs (Intel Xeon).", "Our DFT code, r²SCAN DFPT Γ-point phonons, permittivity and Born charges with their ground state (7 atoms, 72 k-points, 576-point k-mesh for the density and further k-points of its own for the field's response): 1.9 min on 16 vCPUs (Intel Xeon).", "pydefect, finite-size charge corrections, 18 runs: 2 to 5 s each on 4 vCPUs, summing to 52 s.", "Its runs, timed or not, include those on the perfect crystal, and the semilocal search for the defect's structures."]}}